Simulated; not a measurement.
{"formula": "CuMnSbO6", "space_group": "P4_2nm", "property": "band gap and magnetic moments under pressure", "method": {"name": "r²SCAN+U (U = 1.7 eV on Mn), from cells of slightly less and more volume with the shape and atoms relaxed, at 0 K", "program": "dft", "known_error": "In our tests of r²SCAN on nine mostly stiff crystals without moments, the gap's dE/d ln V was on average 1.0 eV from the measured one and its dE/dP 7 meV per GPa, though a soft crystal's error per GPa can be many times that, and those tests say nothing of a magnet's slopes."}, "notes": ["The slopes leave out spin–orbit coupling, which can change them.", "The remaining notes are on the crystal's structure and ground state.", "r²SCAN binds monovalent Cu in oxides too weakly against divalent Cu and the metal, by about 0.1 eV for each Cu atom in our test against measurement. So it makes Cu₂O unstable against CuO and Cu, though the real one is stable.", "r²SCAN+U can choose the wrong magnetic order, or give one to a crystal that really has none."], "caution": "The crystal's structure or ground state is in some doubt; see the notes after the results.", "structure": {"cell": {"a": 4.517, "c": 8.99}, "sites": [["Cu", "2a", 0, 0, 0], ["Mn", "2a", 0, 0, 0.3321], ["Sb", "2a", 0, 0, 0.6675], ["O", "4c", 0.1892, 0.1892, 0.1715], ["O", "4c", 0.1921, 0.1921, 0.4951], ["O", "4c", 0.2012, 0.2012, 0.8336]], "relaxed_in": "r²SCAN+U (U = 1.7 eV on Mn)", "starting_structure": "a calculated one from the Alexandria database"}, "values": {"gap_slope_with_pressure_meV_per_GPa": 19.8, "gap_slope_with_log_volume_eV": -4.18, "least_direct_gap_slope_with_log_volume_eV": -3.83, "log_moment_slope_with_log_volume": 0.3, "hydrostatic_bulk_modulus_GPa": 211}, "ground_state": {"method": "r²SCAN+U", "program": "dft", "energy_above_hull_meV_per_atom": 22, "band_gap_eV": 0.61, "band_gap_with_spin_orbit_eV": 0.61, "magnetic_order": "antiferromagnetic"}, "notes_on_the_results": {"notes": ["With 2% less and more volume (steps of 0.02 in ln V), and the shape and atoms relaxed, in the same magnetic order, the pressure changes by +4.43 and −4.01 GPa, which is a bulk modulus of 211 GPa. Each 1% of volume changes a by 0.39% and c by 0.22%.", "The r²SCAN+U gap changes by +87 meV when squeezed and by −80 meV when stretched, so dE/d ln V is −4.18 eV and dE/dP is 19.8 meV per GPa.", "The least direct gap changes by +79 meV when squeezed and by −75 meV when stretched, so its dE/d ln V is −3.83 eV and its dE/dP is 18.2 meV per GPa.", "The integral of the spin density's size, which is 0.55 μB per atom, changes by −0.58% when squeezed and by +0.61% when stretched, so d ln m/d ln V is 0.30.", "The remaining notes are on the crystal's structure and ground state.", "In its magnetic order, a distortion shifts atoms by up to 0.02 Å, which is averaged out in the structure that is given.", "The crystal has moments on Cu, which has no U, and in our tests on such compounds the gap in r²SCAN+U was typically a third of HSE06's."]}, "run_times": {"this_property": ["r²SCAN+U relaxation in a fixed cell, 9 runs (36 atoms, 112 k-points, spin-polarised): from 84 s (2 steps) to 3.9 min (3 steps) on 16 vCPUs, summing to 21 min.", "r²SCAN+U single point with band energies, 3 runs (36 atoms, 112 k-points, bands at 51 k-points, spin-polarised): 75 s to 3.2 min each on 16 vCPUs (AMD EPYC), summing to 6.4 min.", "Together these used 7.3 vCPU-hours."]}}